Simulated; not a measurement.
{"formula": "Ba2Mg3Cd", "space_group": "P6_3/mmc", "property": "optical response and colour of a metal", "method": {"name": "r²SCAN", "program": "dft", "known_error": "In our tests on 21 metals, its reflectance near 633 nm missed the measured one by 4 percentage points in the median, but by 19 to 28 in copper, TiN and AuAl₂, and in an earlier test by 38 in VN."}, "notes": ["The spectrum is that of independent particles, without local fields or spin–orbit coupling. The free electrons' damping isn't calculated, but taken as 0.1 eV. The transitions between bands are smeared by 0.1 eV, and their lifetimes, which would smooth peaks and dips, are left out.", "A reflectance is a flat surface's at normal incidence, and the colour is that of its mirror reflection in daylight. They and ε are means over polarisations. The film is free-standing and has that mean ε, and the sunlight is AM1.5G. The sphere is far smaller than the wavelength, and a value for a range is a mean over photon energy.", "The lowest plasmon is taken as the first energy at which ε₁ rises through zero with an ε₂ under 2, or under 5 if that zero is sharp. The strongest peak of energy loss can lie far higher. Over 8 eV ε₁ often grazes zero, so the plasmon can be many eV wide, and another zero could have counted. Its energy hasn't been tested against measurement."], "caution": "The crystal's structure or ground state is in some doubt; see the notes after the results.", "structure": {"cell": {"a": 6.61, "c": 10.232}, "sites": [["Ba", "4f", "1/3", "2/3", 0.0521], ["Mg", "6h", 0.8431, 0.6862, 0.25], ["Cd", "2a", 0, 0, 0]], "relaxed_in": "r²SCAN", "starting_structure": "a guess, made by putting other elements into another crystal's structure, and relaxing or resizing it with learned potentials"}, "values": {"unscreened_plasma_energy_of_free_electrons_eV": 2.9, "least_unscreened_plasma_energy_over_polarisations_eV": 2.34, "polarisation_of_plasmon_and_onset": "across c", "lowest_plasmon_eV": 8.57, "interband_onset_eV": null, "reflectance_percent": {"450 nm": 58, "550 nm": 59, "633 nm": 67, "650 nm": 68}, "permittivity_at_633_nm": {"ε1": -11, "ε2": 13}, "interband_ε2": {"0.5 eV": 54, "0.75 eV": 50, "1 eV": 45, "1.25 eV": 27, "1.5 eV": 27, "2 eV": 12, "3 eV": 7.2, "5 eV": 2.2}, "plasmonic_quality_−ε1/ε2_at_633_nm": 0.82, "colour_CIELAB": {"L*": 82, "a*": 4, "b*": 2, "C*": 4}, "sunlight_absorbed_by_an_opaque_piece_percent": 36, "daylight_through_a_10_nm_film_percent": 34, "width_of_hyperbolic_range_eV": 0.0, "absorption_of_a_small_sphere_in_water_um2_per_um3": {"400 to 700 nm": 25, "700 to 1350 nm": 5.1}, "mean_interband_ε2_from_800_to_2500_nm": 40}, "ground_state": {"method": "r²SCAN", "program": "dft", "energy_above_hull_meV_per_atom": 0, "magnetic_order": "none"}, "notes_on_the_results": {"notes": ["The free electrons' plasma energy is 2.90 eV (3.1 across c and 2.3 along c). The plasmon is given for light polarised across c, where the crystal conducts best. That polarisation's ε₁ first rises through zero at 0.62 eV, but with an ε₂ of 43 that is too damped to count as a plasmon. The lowest zero that is sharp, or has little loss, is the plasmon at 8.57 eV.", "For light polarised across c, the ε₂ of the transitions between bands is already over 1 at 0.3 eV, the lowest energy that is looked at, so no onset is given. A clear window, in which it stays under 1 just above the plasmon, is looked for only where the plasmon lies under 5 eV.", "At 633 nm, by axis, ε is −7.9 + 14i across c and −16 + 10i along c. Depending on the polarisation, it reflects 62% across c and 78% along c, a contrast of 16 points.", "The absorption of a small sphere of it in water has no strong, clear peak between 0.5 and 5 eV, but rises to 242 μm² per μm³ by 5 eV. The sphere's plasmon needs ε₁ near −3.5 and a small ε₂.", "From 1.18 eV to 1.46 eV, ε₁ is negative for one polarisation and positive for another, and that is the widest of several such stretches. But to count as hyperbolic it has to be larger in size than ε₂ in both, and no such range is 0.05 eV wide. Within that stretch it comes nearest at 1.32 eV, where ε is −16 + 23i across c and 6.5 + 33i along c.", "The remaining notes are on the crystal's structure and ground state.", "Learned potentials relaxed some other structures of this formula and put them higher, and DFT didn't calculate them, so one may still be lower."]}, "run_times": {"this_property": ["r²SCAN single point with independent-particle optics (12 atoms, 245 k-points, 196 bands, k·p interpolation between the k-points): 1.8 min on 4 vCPUs (Intel Xeon)."]}}